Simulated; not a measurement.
{"series": "Permittivity and gap: rutile TiO₂ with n times 1 Pb for Ti and 2 interstitial H, in the lowest arrangement found, stress-free", "what_changes": "the share", "about": "These values are gathered from the members' own records, and the series may have further members that aren't given here. A pair of members is compared in the methods that have both. The methods disagree on it if two put it in opposite orders, each by more than any stated margin, and it's otherwise too close to tell if one is within that margin. Signs are counted likewise. A percentage is null where the mean size is within the margin. Agreement between methods doesn't show that they're right.", "quantities": [{"quantity": "1000 over the mean static permittivity", "methods_and_checks": [{"for": ["n = 0"], "about": "DFT in VASP at 0 K, in small ordered cells, from structures that the learned potential PET-MAD proposed. Each functional has its own relaxations. A ferroelectric cell's permittivity is that of one frozen domain. So a dopant or strain that makes it more polar can lower it here, and yet raise it at room temperature, by bringing the Curie point nearer. No such permittivity has a check against measurements. Of the checks against measurements that bear on such cells, r²SCAN+rVV10 passed 1 and missed 2, as the members' records say. Undoped rutile TiO₂ is much too soft here. Its permittivity in r²SCAN+rVV10 is about 270 along a and 440 along c, against a measured 90 and 167 at room temperature, and 115 and 251 at 4 K (Samara and Peercy). So it probably turns polar too readily with strain or dopants. In PBEsol even the stress-free crystal distorts, by its vibration at (½, ½, ¼), which the real one doesn't."}, {"for": ["n = 1 in 16 formula units, Ti₁₅PbH₂O₃₂", "n = 1 in 8 formula units, Ti₇PbH₂O₁₆"], "about": "DFT in VASP at 0 K, in small ordered cells, from structures that the learned potential PET-MAD proposed. Each functional has its own relaxations. A ferroelectric cell's permittivity is that of one frozen domain. So a dopant or strain that makes it more polar can lower it here, and yet raise it at room temperature, by bringing the Curie point nearer. No such permittivity has a check against measurements. Of the checks against measurements that bear on such cells, r²SCAN+rVV10 passed 1 and missed 3, as the members' records say. It missed the check of changes with doping and alloying. A doped cell is one arrangement in one shape of cell, either of which can decide the sign of a change. Undoped rutile TiO₂ is much too soft here. Its permittivity in r²SCAN+rVV10 is about 270 along a and 440 along c, against a measured 90 and 167 at room temperature, and 115 and 251 at 4 K (Samara and Peercy). So it probably turns polar too readily with strain or dopants. In PBEsol even the stress-free crystal distorts, by its vibration at (½, ½, ¼), which the real one doesn't."}], "members": [{"member": "n = 0", "note": "Its own record lists a doubt.", "r²SCAN+rVV10": 3.1, "PBEsol": 2.1, "LDA": 4.1}, {"member": "n = 1 in 16 formula units, Ti₁₅PbH₂O₃₂", "note": "By formal charges, its ions' shifts give a polarisation in µC/cm² of 6.7 in r²SCAN+rVV10, 7.8 in PBEsol and 5.3 in the LDA. Its own record lists a doubt.", "r²SCAN+rVV10": 7.7, "PBEsol": 6.5, "LDA": 8.6}, {"member": "n = 1 in 8 formula units, Ti₇PbH₂O₁₆", "note": "By formal charges, its ions' shifts give a polarisation in µC/cm² of 2.6 in r²SCAN+rVV10, 2.5 in PBEsol and 5.1 in the LDA. The rutile cell ends in another form in PBEsol than in the LDA, so their values are for different structures, in which some distances differ by about 0.5 Å or more, even at one volume. Its own record lists a doubt.", "r²SCAN+rVV10": 25.5, "PBEsol": 24.3, "LDA": 21.4}], "agreement": {"margin": 0.4, "all methods": {"on_each_member's_sign": {"agree": 3, "disagree": 0}, "on_each_pair's_order": {"agree": 3, "disagree": 0}}, "PBEsol against r²SCAN+rVV10": {"on_each_member's_sign": {"agree": 3, "disagree": 0}, "on_each_pair's_order": {"agree": 3, "disagree": 0}, "mean_difference": -1.13, "mean_absolute_difference_as_percent_of_the_mean_size": 9.4, "mean_absolute_difference_in_changes_between_members_as_percent_of_their_mean_size": 0.9}, "LDA against r²SCAN+rVV10": {"on_each_member's_sign": {"agree": 3, "disagree": 0}, "on_each_pair's_order": {"agree": 3, "disagree": 0}, "mean_difference": -0.733, "mean_absolute_difference_as_percent_of_the_mean_size": 16.5, "mean_absolute_difference_in_changes_between_members_as_percent_of_their_mean_size": 22.8}}}, {"quantity": "the permittivity between fields of ±1 MV/cm along the most polarisable axis", "methods_and_checks": [{"for": ["n = 0"], "about": "DFT in VASP at 0 K, in small ordered cells, from structures that the learned potential PET-MAD proposed. Each functional has its own relaxations. Of the checks against measurements that bear on such cells, r²SCAN+rVV10 passed none and missed 1, as the members' records say."}, {"for": ["n = 1 in 16 formula units, Ti₁₅PbH₂O₃₂", "n = 1 in 8 formula units, Ti₇PbH₂O₁₆"], "about": "DFT in VASP at 0 K, in small ordered cells, from structures that the learned potential PET-MAD proposed. Each functional has its own relaxations. Of the checks against measurements that bear on such cells, r²SCAN+rVV10 passed none and missed 1, as the members' records say. A doped cell is one arrangement in one shape of cell, either of which can decide the sign of a change."}], "members": [{"member": "n = 0", "note": "Its own record lists a doubt.", "r²SCAN+rVV10": 304.0, "PBEsol": 415.0, "LDA": 272.0}, {"member": "n = 1 in 16 formula units, Ti₁₅PbH₂O₃₂", "note": "Its own record lists a doubt.", "r²SCAN+rVV10": 158.0, "PBEsol": 193.0, "LDA": 149.0}, {"member": "n = 1 in 8 formula units, Ti₇PbH₂O₁₆", "note": "The rutile cell ends in another form in PBEsol than in the LDA, so their values are for different structures, in which some distances differ by about 0.5 Å or more, even at one volume. Its own record lists a doubt.", "r²SCAN+rVV10": 41.9, "PBEsol": 43.7, "LDA": 51.5}], "agreement": {"margin": 8.2, "all methods": {"on_each_member's_sign": {"agree": 3, "disagree": 0}, "on_each_pair's_order": {"agree": 3, "disagree": 0}}, "PBEsol against r²SCAN+rVV10": {"on_each_member's_sign": {"agree": 3, "disagree": 0}, "on_each_pair's_order": {"agree": 3, "disagree": 0}, "mean_difference": 49.3, "mean_absolute_difference_as_percent_of_the_mean_size": 29.3, "mean_absolute_difference_in_changes_between_members_as_percent_of_their_mean_size": 41.7}, "LDA against r²SCAN+rVV10": {"on_each_member's_sign": {"agree": 3, "disagree": 0}, "on_each_pair's_order": {"agree": 3, "disagree": 0}, "mean_difference": -10.5, "mean_absolute_difference_as_percent_of_the_mean_size": 10.0, "mean_absolute_difference_in_changes_between_members_as_percent_of_their_mean_size": 15.9}}}, {"quantity": "the gap, in eV", "methods_and_checks": [{"for": ["n = 0"], "about": "DFT in VASP at 0 K, in small ordered cells, from structures that the learned potential PET-MAD proposed. Each functional has its own relaxations, but for the hybrids and any G₀W₀, which are on the r²SCAN+rVV10 structures. Of the checks against measurements that bear on such cells, HSE06 passed 1 and missed none, as the members' records say."}, {"for": ["n = 1 in 16 formula units, Ti₁₅PbH₂O₃₂", "n = 1 in 8 formula units, Ti₇PbH₂O₁₆"], "about": "DFT in VASP at 0 K, in small ordered cells, from structures that the learned potential PET-MAD proposed. Each functional has its own relaxations, but for the hybrids and any G₀W₀, which are on the r²SCAN+rVV10 structures. Of the checks against measurements that bear on such cells, HSE06 passed 1 and missed none, as the members' records say. A doped cell is one arrangement in one shape of cell, either of which can decide the sign of a change."}], "members": [{"member": "n = 0", "note": "Its own record lists a doubt.", "r²SCAN+rVV10": 2.21, "PBEsol": 1.87, "LDA": 1.84, "HSE06": 3.4, "dielectric-dependent hybrid": 3.0, "G₀W₀": 3.56}, {"member": "n = 1 in 16 formula units, Ti₁₅PbH₂O₃₂", "note": "Its own record lists a doubt.", "r²SCAN+rVV10": 1.09, "PBEsol": 0.99, "LDA": 0.78, "HSE06": 1.84, "dielectric-dependent hybrid": 1.8}, {"member": "n = 1 in 8 formula units, Ti₇PbH₂O₁₆", "note": "The rutile cell ends in another form in PBEsol than in the LDA, so their values are for different structures, in which some distances differ by about 0.5 Å or more, even at one volume. Its own record lists a doubt.", "r²SCAN+rVV10": 2.05, "PBEsol": 1.92, "LDA": 1.16, "HSE06": 2.91, "dielectric-dependent hybrid": 2.97}], "agreement": {"margin": 0.02, "all methods": {"on_each_member's_sign": {"agree": 3, "disagree": 0}, "on_each_pair's_order": {"agree": 2, "disagree": 1}}, "PBEsol against r²SCAN+rVV10": {"on_each_member's_sign": {"agree": 3, "disagree": 0}, "on_each_pair's_order": {"agree": 2, "disagree": 1}, "mean_difference": -0.19, "mean_absolute_difference_as_percent_of_the_mean_size": 10.7, "mean_absolute_difference_in_changes_between_members_as_percent_of_their_mean_size": 21.4}, "LDA against r²SCAN+rVV10": {"on_each_member's_sign": {"agree": 3, "disagree": 0}, "on_each_pair's_order": {"agree": 3, "disagree": 0}, "mean_difference": -0.523, "mean_absolute_difference_as_percent_of_the_mean_size": 29.3, "mean_absolute_difference_in_changes_between_members_as_percent_of_their_mean_size": 51.8}, "HSE06 against r²SCAN+rVV10": {"on_each_member's_sign": {"agree": 3, "disagree": 0}, "on_each_pair's_order": {"agree": 3, "disagree": 0}, "mean_difference": 0.933, "mean_absolute_difference_as_percent_of_the_mean_size": 52.3, "mean_absolute_difference_in_changes_between_members_as_percent_of_their_mean_size": 39.3}, "dielectric-dependent hybrid against r²SCAN+rVV10": {"on_each_member's_sign": {"agree": 3, "disagree": 0}, "on_each_pair's_order": {"agree": 3, "disagree": 0}, "mean_difference": 0.807, "mean_absolute_difference_as_percent_of_the_mean_size": 45.2, "mean_absolute_difference_in_changes_between_members_as_percent_of_their_mean_size": 18.8}}}]}